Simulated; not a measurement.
{"formula": "SrAgF6", "space_group": "P-1", "property": "relaxed structure and formation energy", "method": {"name": "r²SCAN", "program": "dft", "known_error": "On oxides and halides in our tests, it missed measured formation enthalpies by 0.07 eV per atom and volumes by 1% on average. Its competing phases and elements may have used any of our builds. Put on one zero, their energies agreed within 0.13 meV per atom in nine of ten, but about one magnetic run in fifty ended in another state."}, "notes": ["The hull is built from a list of measured and predicted phases of these elements, in the same method. Most of those were relaxed by a learned potential and then loosely by DFT, which in a few left the potential's cell as it was.", "In our tests the cohesive energies of 22 transition metals missed by 0.4 eV per atom on average, and a compound carries its elements' errors in proportion.", "A label such as F1 counts that element's sites, in the structure's order.", "The formation energy is relative to fcc Ag, fcc Sr (ferromagnetic in r²SCAN, unlike the real metal; the moments lower that metal by about 8 meV per Sr atom) and F₂ molecules.", "Its gap is called direct or indirect in the zone of the magnetic cell, which is twice as large as the crystal's primitive cell and folds its bands.", "r²SCAN can choose the wrong magnetic order, or give one to a crystal that really has none."], "caution": "Some of these results are doubtful; see the notes after them.", "values": {"formation_energy_eV_per_atom": -2.22, "energy_above_hull_meV_per_atom": 0, "cohesive_energy_eV_per_atom": 3.46, "band_gap_eV": 0.64, "gap_is_direct": false, "least_direct_gap_eV": 0.74, "density_g_per_cm3": 4.93, "volume_Å3_per_atom": 13.03, "magnetic_order": "antiferromagnetic", "kind_of_order_is_decided_in_this_method": true, "net_moment_μB_per_formula_unit": 0.0, "dimensions_of_bonding": 3, "is_polar": false, "nearest_neighbours_Å": {"Ag–F": 1.92, "Sr–F": 2.59}, "neighbours": {"Ag": "6 F (2 at 1.92, 2 at 1.93 and 2 at 2.10 Å) [AgF₆ octahedron, angles 82 to 98°]", "Sr": "12 F at 2.59 to 2.82 Å [SrF₁₂ cuboctahedron]", "F1": "1 Ag at 1.92 Å and 2 Sr at 2.69 and 2.79 Å", "F2": "1 Ag at 1.93 Å and 2 Sr at 2.73 and 2.82 Å", "F3": "1 Ag at 2.10 Å and 2 Sr at 2.59 and 2.61 Å"}, "shortest_distances_of_other_pairs_Å": {"Ag–Sr": 3.51}, "lowest_mixture_of_other_formulas": [{"formula": "SrAg2F8", "space_group": "I-4", "share_of_atoms": 0.688, "formation_energy_eV_per_atom": -2.049, "structure_is_by_analogy": true}, {"formula": "SrF2", "space_group": "Fm-3m", "share_of_atoms": 0.188, "formation_energy_eV_per_atom": -4.24, "structure_is_from": "the Materials Project"}, {"formula": "F2", "space_group": "C2/c", "share_of_atoms": 0.125, "formation_energy_eV_per_atom": -0.048, "structure_is_from": "the Materials Project"}], "energy_above_that_mixture_meV_per_atom": -10}, "structure": {"cell": {"a": 4.518, "b": 6.111, "c": 4.838, "alpha": 101.15, "beta": 82.37, "gamma": 127.31}, "sites": [["Ag", "1a", 0, 0, 0], ["Sr", "1g", 0, 0.5, 0.5], ["F", "2i", 0.1124, 0.7556, 0.0603], ["F", "2i", 0.2889, 1.0472, 0.6554], ["F", "2i", 0.4157, 0.3576, 0.2543]], "relaxed_in": "r²SCAN", "before_relaxation": {"source": "a calculated one from the Alexandria database", "space_group": "P-1", "cell": {"a": 4.654, "b": 5.592, "c": 5.68, "alpha": 96.06, "beta": 105.8, "gamma": 112.88}, "sites": [["Ag", "1a", 0, 0, 0], ["Sr", "1g", 0, 0.5, 0.5], ["F", "2i", 0.1194, 0.7538, 0.1815], ["F", "2i", 0.2383, 0.9687, 0.7712], ["F", "2i", 0.3881, 0.3521, 0.2812]]}}, "notes_on_the_results": {"notes": ["DFT reaches this structure both by itself and after a learned potential has taken the relaxation's first steps. No distortion of lower symmetry was looked for, except any that an order of spins or orbitals brings, so the crystal may be unstable against one.", "The crystal's relaxation moved far from the starting structure.", "Through its 6 F, Ag shares faces with 2 Sr, and corners with 6 Sr. Through its 12 F, Sr shares faces with 2 Ag, edges with 6 Sr, and corners with 6 Ag.", "Another structure of this formula, one built by analogy with a form of BaIrF₆, in space group R-3, lies 12 meV per atom above the crystal.", "Without a U, the gap in r²SCAN of a compound with moments on an open d shell can be several times too narrow."]}, "run_times": {"relaxation_and_ground_state": ["The learned potential PET-MAD, first guess at the structure, which DFT may not use (8 atoms): 13 s on 4 vCPUs (Intel Xeon).", "r²SCAN single point, 5 runs (8 atoms): from 9 s (180 k-points, light settings) to 17 s (180 k-points, spin-polarised, light settings) on 4 vCPUs (AMD EPYC), summing to 64 s.", "r²SCAN single point, 22 runs (spin-polarised): from 5 s (8 atoms, 252 k-points, light settings) to 16 s (16 atoms, 192 k-points) on 16 vCPUs (AMD EPYC), summing to 3.5 min.", "r²SCAN relaxation, 3 runs (8 atoms, spin-polarised): from 7 s (96 k-points, 2 steps) to 15 s (80 k-points, 13 steps) on 16 vCPUs (AMD EPYC), summing to 34 s.", "r²SCAN single point with band energies, 3 runs (16 atoms, 192 k-points, spin-polarised): from 14 s (bands at 15 k-points) to 41 s (bands at 357 k-points) on 16 vCPUs (AMD EPYC), summing to 81 s.", "Together these used 93 vCPU-minutes."]}}